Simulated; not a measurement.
{"formula": "BaCuSF", "space_group": "P4/nmm", "property": "relaxed structure and ground state", "method": {"name": "r²SCAN+rVV10", "program": "dft", "in_general": "The crystal is relaxed with density functional theory in a plane-wave PAW code, using r²SCAN+rVV10, with spin. That is r²SCAN, a meta-GGA functional, with the nonlocal rVV10 term for dispersion forces. DFT starts from a learned potential's guess (PET-MAD or PET-OMat) where that lies near the starting structure, and from the starting structure too where the guess goes far. A few collinear magnetic orders are tried wherever a moment survives, and the relaxation keeps the starting symmetry unless such an order lowers it. All this is at 0 K, for perfectly ordered crystals, without zero-point energy, spin–orbit coupling or a Hubbard U."}, "structure": {"origin_choice": 2, "cell": {"a": 4.07, "c": 9.013}, "sites": [["Ba", "2c", 0.25, 0.25, 0.3205], ["Cu", "2a", 0.75, 0.25, 0], ["S", "2c", 0.25, 0.25, 0.8558], ["F", "2b", 0.75, 0.25, 0.5]], "relaxed_in": "r²SCAN+rVV10", "starting_structure": "a calculated one from the Materials Project", "before_relaxation": {"space_group": "P4/nmm", "origin_choice": 2, "cell": {"a": 4.13, "c": 9.106}, "sites": [["Ba", "2c", 0.25, 0.25, 0.3199], ["Cu", "2a", 0.75, 0.25, 0], ["S", "2c", 0.25, 0.25, 0.8565], ["F", "2b", 0.75, 0.25, 0.5]]}}, "values": {"volume_Å3_per_atom": 18.66, "density_g_per_cm3": 5.6, "formation_energy_eV_per_atom": -2.315, "cohesive_energy_eV_per_atom": 4.9, "band_gap_eV": 1.83, "least_direct_gap_eV": 1.83, "magnetic_order": "none"}, "notes_on_the_results": {"notes": ["Relaxed BaCuSF: space group P4/nmm, 8 atoms in the primitive cell, 18.66 Å³ per atom, 5.60 g/cm³", "Neighbours: Ba has 4 F at 2.60 Å and 4 S at 3.29 Å [BaF₄S₄ square antiprism]. Cu has 4 S at 2.41 Å and 4 Cu at 2.88 Å [CuS₄ tetrahedron, angles 107 to 115°]. S has 4 Cu at 2.41 Å and 4 Ba at 3.29 Å. F has 4 Ba at 2.60 Å. The shortest Ba–Cu distance is 3.53 Å.", "Formation energy: −2.315 eV per atom, from bcc Ba (space group Im-3m), fcc Cu (space group Fm-3m), orthorhombic S₈ (space group Fddd) and F₂ molecules.", "Magnetism: no moments survive from a start with parallel spins.", "Band gap (r²SCAN+rVV10): 1.83 eV, direct, at Γ."]}, "run_times": {"this_calculation": ["r²SCAN+rVV10 single point, 2 runs (8 atoms): 6 s (64 k-points, spin-polarised) and 7 s (256 k-points) on 4 vCPUs (AMD EPYC).", "r²SCAN+rVV10 relaxation (8 atoms, 64 k-points, 6 steps): 7 s on 4 vCPUs (AMD EPYC).", "r²SCAN+rVV10 single point with band energies, 2 runs (8 atoms, 64 k-points): 5 s (bands at 3 k-points) and 12 s (bands at 63 k-points) on 4 vCPUs (AMD EPYC).", "Together these used 2.5 vCPU-minutes."]}}